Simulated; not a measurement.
{"formula": "VPt2", "space_group": "Immm", "property": "relaxed structure and ground state", "method": {"name": "r²SCAN+D3", "program": "dft", "in_general": "The crystal is relaxed with density functional theory in a plane-wave PAW code, using r²SCAN+D3, with spin. That is r²SCAN, a meta-GGA functional, with the D3(BJ) correction for dispersion forces. DFT starts from a learned potential's guess (PET-MAD or PET-OMat) where that lies near the starting structure, and from the starting structure too where the guess goes far. A few collinear magnetic orders are tried wherever a moment survives, and the relaxation keeps the starting symmetry unless such an order lowers it. All this is at 0 K, for perfectly ordered crystals, without zero-point energy, spin–orbit coupling or a Hubbard U. D3 adds an attraction between pairs of atoms, whose strength goes by their elements and their numbers of neighbours. It is used with Becke–Johnson damping and without its three-body term. D4 has one, but its pair terms differ too, since they depend on charges and have other fitted numbers. In the binding between layers, chains or molecules, that difference outweighed the triples in about half of 38 crystals that we compared. For some elements the pairs' strength can change abruptly with the number of neighbours, which put steps of up to 75 meV per atom in the energies of their measured crystals as we scaled the cells. Such steps turned up with Cr, Mn, Fe, Co, Ni, Ge, Mo, Tc, Ru, Pd, In, Sn, W, Re, Tl and Pb, though seldom with some of them.", "caveats": ["In our tests, without D3, r²SCAN made most magnetic metals' net moments too large, a few by over half. A weak moment can be several times too large, and even a large one may not be real."]}, "notes": ["In our tests, without D3, r²SCAN made most magnetic metals' net moments too large, a few by over half. A weak moment can be several times too large, and even a large one may not be real."], "values": {"volume_Å3_per_atom": 14.31, "density_g_per_cm3": 17.06, "formation_energy_eV_per_atom": -0.615, "band_gap_eV": 0.0, "magnetic_order": "antiferromagnetic", "net_spin_moment_μB_per_formula_unit": 0.0, "largest_atomic_spin_moment_μB": 1.02}, "structure": {"cell": {"a": 2.715, "b": 3.803, "c": 8.317}, "sites": [["V", "2a", 0, 0, 0], ["Pt", "4i", 0, 0, 0.3383]], "relaxed_in": "r²SCAN+D3", "starting_structure": "a measured one from the Crystallography Open Database", "before_relaxation": {"space_group": "Immm", "cell": {"a": 2.73, "b": 3.8, "c": 8.323}, "sites": [["V", "2a", 0, 0, 0], ["Pt", "4i", 0, 0, 0.341]]}}, "measured": ["Measured at an unlisted temperature: a = 2.730 Å, b = 3.800 Å and c = 8.323 Å (Giessen and Grant, Journal of the Less-Common Metals 8, 114, 1965; COD 1538092). The relaxed volume is 0.5% smaller. In the measured cell, the relaxed fractional coordinates put every atom within 0.03 Å of its measured place."], "notes_on_the_results": {"notes": ["Relaxed VPt₂: space group Immm, 3 atoms in the primitive cell, 14.31 Å³ per atom, 17.06 g/cm³", "Neighbours: V has 10 Pt (8 at 2.70 and 2 at 2.81 Å) and 2 V at 2.71 Å [cuboctahedron]. Pt has 7 Pt (1 at 2.69, 2 at 2.71 and 4 at 2.76 Å) and 5 V (4 at 2.70 and 1 at 2.81 Å) [cuboctahedron].", "Formation energy: −0.615 eV per atom, from bcc V (space group Im-3m) and fcc Pt (space group Fm-3m).", "Magnetism: antiferromagnetic, with no net moment. Spins are opposed in all of the V–V pairs at 2.71 Å and in all at 3.80 Å. The spins form alternating (110) layers, 2.2 Å apart. The moments within atomic spheres, whose radii are about 0.4 of each atom's shortest bond and so grow with it, are V ±1.02, Pt ±0.06 μB. A first search missed these moments, which only some starts reach. DFT often gives such a metal moments that the real one lacks, so these may not be real.", "This is the lowest state found from eight collinear starts. On the structure relaxed from parallel spins, rougher runs with fewer k-points give the states these energies in meV per V, by the share of V–V pairs that are opposed: this order (all at 2.70 Å and all at 3.79 Å), −35; all at 2.70 Å and none at 3.79 Å, −22; no moments, 0. With each relaxed and with the full k-points, this state lies 39 meV per V below the state without moments.", "Band gap (r²SCAN+D3): none, so it is a metal. The density of states at the Fermi level, averaged over about 0.1 eV, is 0.54 per eV per atom."]}, "run_times": {"this_calculation": ["r²SCAN+D3 single point, 12 runs: from 5 s (3 atoms, 1,024 k-points, light settings) to 22 s (6 atoms, 480 k-points, spin-polarised, light settings) on 4 vCPUs (Intel Xeon), summing to 2.4 min.", "r²SCAN+D3 single point (6 atoms, 972 k-points, spin-polarised): 12 s on 16 vCPUs (Intel Xeon).", "r²SCAN+D3 relaxation, 4 runs (3 atoms, 960 k-points, spin-polarised, 6 steps): 17 to 26 s each on 4 vCPUs (Intel Xeon), summing to 89 s.", "r²SCAN+D3 relaxation, 3 runs: from 9 s (3 atoms, 4,608 k-points, 6 steps) to 17 s (6 atoms, 972 k-points, spin-polarised, 4 steps) on 16 vCPUs (AMD EPYC), summing to 35 s.", "r²SCAN+D3 single point with band energies (6 atoms, 972 k-points, bands at 654 k-points, spin-polarised): 21 s on 16 vCPUs (Intel Xeon).", "s-dftd3, D3 dispersion energies at several volumes (3 atoms): 2 s on 4 vCPUs (AMD EPYC).", "Together these used 34 vCPU-minutes."]}}